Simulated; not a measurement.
{"formula": "GdY2Mg3ZnTl2", "space_group": "Amm2", "property": "electric field gradients and quadrupole couplings", "method": {"name": "r²SCAN", "program": "dft", "known_error": "In our tests on 74 crystals, none a known magnet or with a U, 83 quadrupole couplings lay typically 10% from the measured ones, but small ones can be far off, and in four salts with nearly degenerate d orbitals Fe's Mössbauer splittings were mostly 1.6 to 3 times too large."}, "notes": ["The gradients are for atoms at rest. Vzz is the tensor's principal value of largest size. A coupling is the size of eQVzz/h, for the isotope's tabulated quadrupole moment Q (Stone, IAEA, INDC(NDS)-0833, 2021). A site's number counts its element's sites in the structure's order.", "Spin–orbit coupling is left out, which can move the gradients at and beside Gd and Tl. In our tests it moved some heavy elements' by next to nothing, and Bi's in Bi₂Se₃ by over half.", "The gradient at Gd is less sure than the known error says: in our tests on three metals, Gd's was 0.4 to 1.6 times the measured one.", "We haven't compared a gradient at Tl with measurement, so the known error doesn't cover it.", "The gradients are those of the magnetic state, whose order, uneven filling of the orbitals or slight distortion can give a site a gradient or an asymmetry that the structure's symmetry forbids. Where it makes a site's atoms differ, the largest is given. An NQR line leaves out the hyperfine field of that order, which would split it.", "The remaining notes are on the crystal's structure and ground state.", "r²SCAN can choose the wrong magnetic order in a metal."], "caution": "Some of these results are doubtful; see the notes after them.", "values": {"sites": {"Gd": {"Vzz_1e21_V_per_m2": 9.2, "asymmetry": 0.86, "isotope": "155Gd", "quadrupole_coupling_size_MHz": 283, "highest_NQR_line_MHz": 158}, "Y": {"Vzz_1e21_V_per_m2": 4.61, "asymmetry": 0.97}, "Mg1": {"Vzz_1e21_V_per_m2": 0.22, "asymmetry": 0.34, "isotope": "25Mg", "quadrupole_coupling_size_MHz": 1.08, "highest_NQR_line_MHz": 0.317}, "Mg2": {"Vzz_1e21_V_per_m2": 0.16, "asymmetry": 0.73, "isotope": "25Mg", "quadrupole_coupling_size_MHz": 0.754, "highest_NQR_line_MHz": 0.209}, "Zn": {"Vzz_1e21_V_per_m2": -1.72, "asymmetry": 0.14, "Vzz_axis": "along a", "isotope": "67Zn", "quadrupole_coupling_size_MHz": 5.07, "highest_NQR_line_MHz": 1.51}, "Tl": {"Vzz_1e21_V_per_m2": -21.7, "asymmetry": 0.08}}}, "structure": {"cell": {"a": 4.558, "b": 13.02, "c": 7.46}, "sites": [["Gd", "2a", 0, 0, 0], ["Y", "4d", 0, 0.2073, 0.3784], ["Mg", "2b", 0.5, 0, 0.3495], ["Mg", "4e", 0.5, 0.1173, 0.7024], ["Zn", "2a", 0, 0, 0.5826], ["Tl", "4e", 0.5, 0.1676, 0.0858]], "relaxed_in": "r²SCAN", "starting_structure": "a calculated one from the Open Quantum Materials Database"}, "ground_state": {"method": "r²SCAN", "program": "dft", "energy_above_hull_meV_per_atom": 0, "magnetic_order": "antiferromagnetic"}, "notes_on_the_results": {"notes": ["At Gd, Y, Mg1, Mg2 and Tl, a coarser mesh of k-points may change the gradient by up to a quarter, or by 0.04 × 10²¹ V/m² where it is small.", "Where the asymmetry is near 1, Vzz's sign and axis say little."]}, "run_times": {"this_property": ["r²SCAN single point with electric field gradients, 2 runs (18 atoms, spin-polarised): 75 s (192 k-points) and 7.2 min (440 k-points) on 16 vCPUs."]}}